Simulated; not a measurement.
{"formula": "AgZnInSe3", "space_group": "Cm", "property": "point defect", "of": {"defect": "Zn on Ag's site"}, "method": {"name": "r²SCAN+rVV10 supercell at one k-point, searched from several starting structures in PBEsol, corrected for its size, and set against HSE06's band edges", "program": "VASP 6.6.1, with our DFT code for the band edges and the permittivity, and pydefect 0.10.1 for the correction", "known_error": "This sort of defect wasn't checked systematically, but donors' levels deeper than 0.1 eV were 0.4 eV from measured ones on average, and anion vacancies' 0.6 eV; formation energies were 0.5 eV off for Schottky and Frenkel pairs, nearly all in halides, and a like calculation of neutral oxygen vacancies was 0.8 eV off."}, "notes": ["Charges from +1 to −1 were calculated, in a supercell of 48 atoms whose images lie 10.2 Å apart. There, at one mean-value k-point, away from Γ, VASP relaxed eleven defect structures with PBEsol, and then, with r²SCAN+rVV10, the best at each charge that the defect held. A relaxation stops, often at its first step in the second functional, once it is predicted to gain under 4 meV more in the first or 8 meV in the second, and that gain is counted. One that runs out of steps may have up to 50 meV left. The size correction (after Kumagai and Oba) uses a static permittivity of 9.7 to 10.5 by axis, from our DFT code's perturbation theory with r²SCAN. That functional gives this crystal a direct gap of only 0.42 eV, so the permittivity is a rough one, from a coarse k-mesh that avoids the points of high symmetry.", "Only the nearest neighbours are listed, so longer bonds may be left out.", "The remaining notes are on the crystal's structure and ground state.", "r²SCAN+rVV10 puts Cu's and Ag's filled d levels too high, so such a compound's gap is typically 0.6 to 1.1 eV too narrow, and can close."], "caution": "Some of these results are doubtful; see the notes after them.", "structure": {"cell": {"a": 13.861, "b": 4.132, "c": 5.985, "beta": 115.6}, "sites": [["Ag", "2a", 0, 0, 0], ["Zn", "2a", 0.3405, 0, 0.3465], ["In", "2a", 0.6696, 0, 0.6629], ["Se", "2a", 0.1792, 0, 0.9424], ["Se", "2a", 0.496, 0, 0.2661], ["Se", "2a", 0.8344, 0, 0.5642]], "relaxed_in": "r²SCAN+rVV10", "starting_structure": "a calculated one, made by putting other elements into a structure from the Materials Project or the Crystallography Open Database and relaxing it with the learned potential PET-OMat"}, "values": {"host_band_gap_eV": 0.95, "stable_charges": [1, 0], "transition_levels": [{"charges": "+1/0", "above_valence_band_eV": 0.94, "below_conduction_band_eV": 0.01, "kind": "shallow donor"}], "formation_energy_with_fermi_level_at_valence_band_top_eV": {"+1": -0.26, "0": 0.68}, "formation_energy_with_fermi_level_in_mid_gap_eV": 0.22, "growth_for_these_energies": {"favours_the_defect": "most", "chemical_potentials_from_elements_at_0_K_eV": {"Zn": -1.17, "Ag": 0.0}, "in_equilibrium_with": ["the phases into which the crystal would decompose, in its place", "elemental Ag", "solid AgInSe₂ from the Materials Project", "solid ZnIn₂Se₄ from the Materials Project"]}, "opposite_growth": {"chemical_potentials_from_elements_at_0_K_eV": {"Zn": -1.61, "Ag": -0.16}, "in_equilibrium_with": ["the phases into which the crystal would decompose, in its place", "solid ZnSe from the Materials Project", "solid AgSe₂ (structure by analogy)", "solid Ag₂Se from the Materials Project"], "adds_to_formation_energy_eV": 0.27}}, "ground_state": {"method": "r²SCAN+rVV10", "program": "our DFT code", "energy_above_hull_meV_per_atom": 18, "magnetic_order": "none"}, "notes_on_the_results": {"notes": ["Aligned by the mean electrostatic potential, HSE06's valence-band top lies 0.36 eV below r²SCAN+rVV10's, and its conduction-band bottom 0.24 eV above r²SCAN+rVV10's, whose gap is 0.35 eV with the supercell's settings. Unless it is said below, a deep level stays put while those edges move, so its depth changes by that edge's shift.", "The level (+1/0) is shallow: no deeper state of its electron was found by a search that began in PBEsol, and a hydrogen-like model with a calculated band mass of 0.1 free-electron masses binds it by roughly 0.014 eV.", "At a charge of +1, it has 4 Se at 2.45 to 2.56 Å, where Ag had 4 Se at 2.62 to 2.65 Å.", "These energies put the crystal 18 meV per atom above its competing phases of other formulas, which is within the functional's error, so it is taken as level with them, which narrows the chemical potentials' range or fixes them.", "At a charge of −1 the extra electrons spread widely from each of the search's usual starting structures that settled in PBEsol, whose conduction band lies too low. So four distorted starting structures were relaxed again at a k-point where that band lies 0.17 eV higher. The lowest structure that kept those electrons localised was relaxed in r²SCAN+rVV10 at the usual k-point, and kept them there too.", "With the Fermi level at the valence-band top, the formation energy is 3.08 eV at a charge of −1. By these runs that charge is never stable, and in a larger cell the defect may not keep it.", "With the Fermi level less than 0.26 eV above the valence-band top its energy is below zero, so it would form until it had pushed the Fermi level back."]}, "run_times": {"this_property": ["Our DFT code, r²SCAN single point, 2 runs (6 atoms): 14 s (64 k-points) and 22 s (243 k-points) on 4 vCPUs (AMD EPYC).", "Our DFT code, r²SCAN single point with band energies (6 atoms, 144 k-points, bands at 283 k-points): 15 s on 16 vCPUs (AMD EPYC).", "Our DFT code, r²SCAN single point with band energies, 2 runs (6 atoms): 9 s (135 k-points, bands at 4 k-points) and 14 s (144 k-points, bands at 10 k-points) on 4 vCPUs (AMD EPYC).", "Our DFT code, HSE06 single point with band energies (6 atoms, 135 k-points, bands at 1 k-point): 85 s on 16 vCPUs (AMD EPYC).", "Our DFT code, HSE06 single point (6 atoms, 135 k-points): 72 s on 16 vCPUs (AMD EPYC).", "Our DFT code, r²SCAN DFPT permittivity and Born charges with their ground state (6 atoms, 48 k-points): 2.8 min on 4 vCPUs (AMD EPYC).", "Our DFT code, r²SCAN DFPT Γ-point phonons with their ground state (6 atoms, 48 k-points): 4.2 min on 16 vCPUs (AMD EPYC).", "pydefect, finite-size charge corrections, 13 runs: 2 to 4 s each on 4 vCPUs (AMD EPYC), summing to 39 s.", "Its runs, timed or not, include those on the perfect crystal, and any on an element, but not those behind its hull of competing phases."]}}